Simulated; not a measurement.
{"formula": "MnRu3Si2", "space_group": "P4/mmm", "property": "Bader charges", "method": {"name": "r²SCAN, with Bader's analysis of the density", "program": "our DFT code", "known_error": "In our tests on over 100 crystals, our DFT code's and VASP's mean charges of an element differed by 0.01 e in the median, and by about 0.3 e at most, in perchlorates, where our DFT code's match a calculation with all the electrons."}, "notes": ["Sites are numbered by element in the order of the structure's list, and are given only where an element's atoms differ by 0.05 e or more.", "A Bader charge is not an oxidation state: in a salt it's usually smaller, and in an alloy it also counts how the atoms share the space.", "Our own script averages the atoms' charges, and gives any maximum of the density on a bond between two like atoms of a non-metal or metalloid to those atoms.", "Electrons between the atoms, as in an electride, count as an atom's unless the density has a maximum there.", "The remaining notes are on the crystal's structure and ground state.", "r²SCAN can give a metal moments that are too large, or that the real one lacks, and can choose the wrong order."], "caution": "The crystal's structure or ground state is in some doubt; see the notes after the results.", "values": {"mean_charges_e": {"Mn": 0.72, "Ru": -0.79, "Si": 0.83}, "charges_of_unlike_sites_e": {"Ru1": -0.74, "Ru2": -0.82}, "mean_basin_volumes_Å3": {"Mn": 10.3, "Ru": 15.7, "Si": 9.4}}, "structure": {"cell": {"a": 2.92, "c": 8.953}, "sites": [["Mn", "1a", 0, 0, 0], ["Ru", "1d", 0.5, 0.5, 0.5], ["Ru", "2h", 0.5, 0.5, 0.1828], ["Si", "2g", 0, 0, 0.3335]], "relaxed_in": "r²SCAN", "starting_structure": "a calculated one from the Alexandria database"}, "ground_state": {"method": "r²SCAN", "program": "our DFT code", "energy_above_hull_meV_per_atom": 61, "magnetic_order": "antiferromagnetic"}, "notes_on_the_results": {"notes": ["The remaining notes are on the crystal's structure and ground state.", "In its magnetic order, a distortion shifts atoms by up to 0.01 Å, which is averaged out in the structure that is given."]}, "run_times": {"this_property": ["Our DFT code, r²SCAN single point with Bader charges (24 atoms, 288 k-points, spin-polarised): 36 s on 16 vCPUs (AMD EPYC)."]}}